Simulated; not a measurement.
{"formula": "Y2Ir12Si7", "space_group": "P-3", "property": "relaxed structure and formation energy", "method": {"name": "r²SCAN", "program": "our DFT code", "known_error": "On alloys and other crystals with few anions or none in our tests, it missed measured formation enthalpies by 0.05 eV per atom and volumes by 1.5% on average. Its competing phases and elements may have used any of our builds. Put on one zero, their energies agreed within 0.13 meV per atom in nine of ten, but about one magnetic run in fifty ended in another state."}, "notes": ["A learned potential took the relaxation's first steps, and DFT finished it. No distortion of lower symmetry was looked for, except any that an order of spins or orbitals brings, so the crystal may be unstable against one.", "The values with spin–orbit coupling rest on a further run, with no atom moved. All the others leave it out. In our tests on six compounds, our DFT code and VASP differed by 0.01 eV per atom on average in the coupling's effect on the formation energy.", "The hull is built from a list of measured and predicted phases of these elements, in the same method. Most of those were relaxed by a learned potential and then loosely by DFT, which in a few left the potential's cell as it was.", "In our tests the cohesive energies of 22 transition metals missed by 0.4 eV per atom on average, and a compound carries its elements' errors in proportion.", "The states at the Fermi level are averaged over about 0.1 eV.", "A label such as Ir1 counts that element's sites, in the structure's order.", "The formation energy is relative to hcp Y (ferromagnetic in r²SCAN, unlike the real metal; the moments lower that metal by about 40 meV per Y atom), fcc Ir and diamond Si.", "Our list of phases has no other structure of this formula, so none was compared."], "values": {"formation_energy_eV_per_atom": -0.911, "energy_above_hull_meV_per_atom": 0, "cohesive_energy_eV_per_atom": 6.93, "band_gap_eV": 0.0, "states_at_fermi_level_per_eV_per_atom": 0.23, "unenhanced_sommerfeld_coefficient_mJ_per_K2_per_mol_of_atoms": 0.55, "density_g_per_cm3": 14.16, "volume_Å3_per_atom": 14.97, "magnetic_order": "none", "formation_energy_with_spin_orbit_eV_per_atom": -0.885, "band_gap_with_spin_orbit_eV": 0.0, "states_at_fermi_level_with_spin_orbit_per_eV_per_atom": 0.24, "dimensions_of_bonding": 3, "is_polar": false, "nearest_neighbours_Å": {"Ir–Si": 2.37, "Y–Si": 3.05}, "neighbours": {"Y": "6 Si at 3.05 Å and 12 Ir (6 at 3.10, 3 at 3.40 and 3 at 3.43 Å)", "Ir1": "4 Si at 2.37 to 2.53 Å, 5 Ir at 2.77 to 2.84 Å and 3 Y (2 at 3.10 and 1 at 3.43 Å)", "Ir2": "4 Si at 2.39 to 2.49 Å, 7 Ir at 2.77 to 2.95 Å and 1 Y at 3.40 Å", "Si1": "6 Ir at 2.40 Å", "Si2": "7 Ir at 2.37 to 2.53 Å and 2 Y at 3.05 Å"}, "shortest_distances_of_other_pairs_Å": {"Si–Si": 3.63, "Y–Y": 3.87}, "lowest_mixture_of_other_formulas": [{"formula": "Y5Ir19Si12", "space_group": "P-62m", "share_of_atoms": 0.686, "formation_energy_eV_per_atom": -1.039, "structure_is_by_analogy": true}, {"formula": "Ir3Si2", "space_group": "P-3m1", "share_of_atoms": 0.262, "formation_energy_eV_per_atom": -0.68, "structure_is_by_analogy": true}, {"formula": "Ir", "share_of_atoms": 0.052}], "energy_above_that_mixture_meV_per_atom": -20}, "structure": {"cell": {"a": 9.683, "c": 3.872}, "sites": [["Y", "2d", "1/3", "2/3", 0.2486], ["Ir", "6g", 0.0624, 0.4432, 0.7487], ["Ir", "6g", 0.1168, 0.2618, 0.2454], ["Si", "1a", 0, 0, 0], ["Si", "6g", 0.1144, 0.7096, 0.7479]], "relaxed_in": "r²SCAN", "before_relaxation": {"source": "a calculated one from the Alexandria database", "space_group": "P-3", "cell": {"a": 9.749, "c": 3.895}, "sites": [["Y", "2d", "1/3", "2/3", 0.249], ["Ir", "6g", 0.0625, 0.4436, 0.749], ["Ir", "6g", 0.1167, 0.262, 0.2464], ["Si", "1a", 0, 0, 0], ["Si", "6g", 0.1153, 0.7101, 0.7483]]}}, "notes_on_the_results": {"notes": ["The relaxed crystal is itself among the listed phases, one from Alexandria.", "No lower state came from starting with parallel spins."]}, "run_times": {"relaxation_and_ground_state": ["The learned potential PET-MAD, first guess at the structure, which DFT may not use (21 atoms): 11 s on 4 vCPUs (AMD EPYC).", "Our DFT code, r²SCAN single point (21 atoms, 36 k-points, spin-polarised): 25 s on 4 vCPUs (AMD EPYC).", "Our DFT code, r²SCAN single point, 4 runs (21 atoms): from 6 s (144 k-points, light settings) to 14 s (144 k-points, spin-polarised, light settings) on 16 vCPUs, summing to 41 s.", "Our DFT code, r²SCAN relaxation (21 atoms, 144 k-points, 6 steps): 15 s on 16 vCPUs (AMD EPYC).", "Our DFT code, r²SCAN single point with band energies (21 atoms, 160 k-points, bands at 128 k-points): 20 s on 16 vCPUs (AMD EPYC).", "Our DFT code, r²SCAN single point with density of states (21 atoms, 81 k-points, 648-point k-mesh for the density of states): 15 s on 16 vCPUs (AMD EPYC).", "Our DFT code, r²SCAN+SOC single point with density of states (21 atoms, 81 k-points, 648-point k-mesh for the density of states): 1.9 min on 16 vCPUs (Intel Xeon).", "Together these used 56 vCPU-minutes."]}}